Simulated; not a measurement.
{"formula": "CaYAuS3", "space_group": "Cmcm", "property": "elastic stiffness", "method": {"name": "r²SCAN, from the stresses under small strains with the atoms relaxed, at 0 K", "program": "dft", "known_error": "In our tests of r²SCAN on semiconductors and insulators without moments, the bulk modulus was typically 6% from the measured one (167 crystals), and the shear modulus 4%, mostly too high (57)."}, "notes": ["The values leave out spin–orbit coupling.", "The remaining notes are on the crystal's structure and ground state.", "The gap in r²SCAN is typically 20 to 30% too narrow, by our tests."], "caution": "Some of these results are doubtful; see the notes after them.", "structure": {"cell": {"a": 3.908, "b": 12.927, "c": 10.347}, "sites": [["Ca", "4c", 0, 0.2416, 0.25], ["Y", "4a", 0, 0, 0], ["Au", "4c", 0, 0.5287, 0.25], ["S", "4c", 0, 0.9011, 0.25], ["S", "8f", 0, 0.3561, 0.5616]], "relaxed_in": "r²SCAN", "starting_structure": "a calculated one from the Open Quantum Materials Database"}, "values": {"bulk_modulus_GPa": null, "shear_modulus_GPa": null, "young_modulus_GPa": null, "poisson_ratio": null, "elastically_stable": null, "elastic_constants_GPa": null, "density_g_per_cm3": 5.36}, "ground_state": {"method": "r²SCAN", "program": "dft", "energy_above_hull_meV_per_atom": 138, "magnetic_order": "none"}, "notes_on_the_results": {"notes": ["A strain of about 1% moves atoms by up to 0.20 Å, too far for the stresses to be taken as linear in it, so there are no reliable elastic constants. The crystal is very soft along that motion, or unstable. Atoms of the site Au move furthest, one of them roughly along a, under the strain ε₃ = +1%, ε₆ = −1.5% (x along a and y in the plane of a and b).", "A linear fit to the stresses all the same gives, in GPa, C₁₁ = 135, C₁₂ = 43.0, C₁₃ = 27.5, C₂₂ = 96.9, C₂₃ = 34.7, C₃₃ = 92.1, C₄₄ = −5.1, C₅₅ = 25.2, C₆₆ = 29.5 (atoms relaxed under strains of about 1%, x along a and y in the plane of a and b). By those the crystal would be mechanically unstable, but such a fit can't show that it is. These numbers may be far off, and don't count as results."]}, "run_times": {"this_property": ["r²SCAN relaxation in a fixed cell for the elastic constants, 6 runs (12 atoms, 80 k-points): from 7 s (4 steps) to 51 s (7 steps) on 16 vCPUs, summing to 2.1 min."]}}